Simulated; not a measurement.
{"material": "amorphous Al₉₂Si₈ oxide", "nominal_atomic_percent": {"Al": 36.22, "O": 60.63, "Si": 3.15}, "how_its_cells_were_made": "The learned potential PET-MAD-S 1.6 cooled 6 melts of about 100 atoms (starting temperature 3100 to 3600 K) at 69 to 78 K/ps, with its pressure corrected to DFT's, to 45% of their starting temperature, and then to 300 K in a few ps. VASP, in r²SCAN+rVV10 without spin, then relaxed each glass's atoms and volume at 0 K. Springs kept the hot anions from pairing. So fast a quench leaves more disorder than a real glass has, and the composition may really crystallise or unmix.", "cell": "Number 1 of 6. One cell's values scatter about the glass's.", "atoms_in_the_cell": {"Al": 36, "O": 60, "Si": 3}, "structure": {"method": "A learned potential's quench, last relaxed in r²SCAN+rVV10 by our DFT code.", "cubic_cell_side_angstrom": 10.124, "positions_angstrom": {"Al": [[8.3, 0.24, 2.29], [2.48, 10.11, 1.21], [0.5, 8.14, 1.66], [6.67, 3.96, 7.3], [3.12, 5.06, 4.74], [9.46, 3.32, 7.38], [1.49, 7.87, 9.02], [8.15, 9.02, 8.18], [6.21, 7.45, 9.09], [6.05, 7.27, 2.6], [3.77, 8.35, 4.46], [0.23, 9.17, 6.47], [9.89, 0.75, 0.02], [1.76, 0.17, 3.8], [5.88, 5.45, 5.22], [8.59, 3.55, 1.57], [8.63, 2.97, 4.16], [5.66, 3.47, 2.84], [2.32, 0.46, 8.33], [5.55, 10.08, 0.52], [1.02, 6.94, 4.47], [8.25, 6.41, 0.37], [1.0, 5.33, 0.46], [3.92, 7.26, 0.37], [5.0, 0.25, 3.11], [1.24, 5.21, 7.25], [8.68, 6.32, 6.65], [5.21, 9.76, 6.87], [4.87, 2.44, 5.36], [1.39, 2.92, 2.71], [3.66, 5.13, 2.13], [7.62, 1.95, 9.56], [5.82, 4.3, 10.08], [3.78, 6.95, 7.2], [4.65, 1.88, 8.47], [8.48, 7.13, 3.62]], "O": [[6.75, 6.57, 4.15], [5.14, 8.57, 3.34], [5.98, 1.24, 9.53], [8.54, 0.4, 9.02], [2.01, 0.97, 6.69], [1.08, 8.81, 4.97], [0.41, 7.13, 0.12], [9.61, 5.18, 7.59], [5.33, 3.64, 8.5], [4.53, 6.83, 8.77], [0.15, 2.41, 8.94], [6.37, 10.01, 5.35], [2.43, 4.3, 3.18], [6.68, 5.8, 9.8], [1.43, 3.47, 0.9], [3.25, 3.18, 5.51], [8.3, 1.22, 3.87], [2.07, 6.79, 7.74], [8.8, 1.73, 1.06], [3.48, 10.12, 4.23], [4.79, 4.78, 3.76], [7.98, 7.78, 9.43], [9.33, 5.01, 0.75], [6.04, 3.69, 5.68], [1.81, 8.99, 2.44], [5.19, 1.98, 3.67], [2.62, 5.94, 0.91], [1.58, 4.64, 8.96], [1.56, 5.56, 5.54], [8.31, 8.97, 3.77], [4.8, 6.44, 1.72], [2.92, 2.31, 8.87], [4.15, 0.38, 1.48], [8.93, 0.08, 6.2], [2.86, 6.9, 4.02], [4.04, 0.06, 8.4], [4.29, 5.74, 6.04], [4.76, 3.87, 1.34], [6.42, 8.8, 7.81], [7.4, 3.69, 3.02], [5.07, 1.47, 6.78], [5.48, 8.36, 0.34], [9.2, 7.95, 7.19], [1.1, 9.24, 8.02], [6.58, 0.22, 1.96], [9.56, 9.52, 1.3], [4.15, 8.41, 6.23], [1.5, 0.59, 9.98], [2.68, 8.49, 0.05], [9.82, 3.38, 2.91], [0.09, 6.99, 2.89], [1.08, 3.4, 6.8], [7.72, 7.06, 1.95], [9.34, 6.57, 5.06], [7.86, 2.95, 8.1], [7.01, 5.69, 6.78], [1.18, 1.85, 4.5], [1.82, 1.26, 2.32], [7.19, 3.36, 0.47], [8.76, 3.34, 5.78]], "Si": [[1.88, 2.34, 5.88], [1.59, 3.06, 9.45], [7.91, 10.1, 4.94]]}}, "density": {"method": "The volume that VASP's r²SCAN+rVV10 gave after the learned potential's quench.", "known_error": "It was 4% from the measured density (root mean square) in 45 oxide glasses and dense films.", "g_per_cm3": 3.23}, "thermal_conductivity": {"method": "Calculated by the harmonic theory of Allen and Feldman, in r²SCAN+rVV10 without spin, by our plane-wave PAW DFT code. That relaxed the cell's atoms again at its volume, to 0.003 eV/Å, and found its force constants by perturbation theory, at 500 eV and Γ. They were interpolated to 4×4×4 wavevectors, with the long-ranged forces of the Born charges. A mode's diffusivity sums its couplings to the others by the heat flux, and we gave that sum's delta function a Gaussian's standard deviation of 1.6 meV, which is four spacings of the lower half of the modes. The modes have Bose–Einstein statistics, and the structure is frozen at every temperature. Anharmonicity, the long free paths of sound waves, any electrons' heat and a film's interfaces are left out.", "known_error": "It usually reads low, and it failed its check on films. For about 55 bulk oxide glasses at room temperature, it gave a median 0.8 of the measured value, and 0.65 to 1.1 for eight in ten. About a quarter of those were measured as diffusivities, which we multiplied by our own heat capacities. For 19 oxide and nitride films the median was 0.8 too, but that range was 0.5 to 1.6, and it predicted the changes between one laboratory's films no better than assuming none. In–Zn and In–Ga–Zn oxides read 0.45 to 0.75, and no oxide of Hf or Zr could be checked. Other temperatures are nearly unchecked, and the cold values can be much lower still, as Si₃N₄'s was at 100 K.", "at_300_k_w_per_m_k": 1.58, "along_x_y_and_z_at_300_k_w_per_m_k": [1.64, 1.42, 1.68], "by_temperature_w_per_m_k": {"100 K": 0.562, "150 K": 0.923, "200 K": 1.21, "250 K": 1.42, "300 K": 1.58, "400 K": 1.78, "500 K": 1.9, "600 K": 1.97}}, "dielectric_response": {"method": "Perturbation theory in r²SCAN+rVV10 by our DFT code, on a shifted 2×2×2 mesh, with the ions' part from the harmonic modes at Γ. One soft mode can dominate that part in a cell.", "known_error": "These weren't themselves checked against measurements. In 356 oxide cells both constants were a median 2% above those of a method in VASP, whose static constant erred by about 25% against measured oxides. That one was 1.6 to 1.8 times too high for five of nine films with much La or Zr, and only 0.4 to 0.6 of the four highest measured constants, those of Nb₂O₅, SrTa₂O₆, LaLuO₃ and a bismuth borate.", "electronic_dielectric_constant": 2.83, "static_dielectric_constant": 8.46, "mean_born_charges_e": {"Al": 2.81, "O": -1.84, "Si": 3.18}}, "run_times": ["r²SCAN+rVV10 relaxation, perturbation theory with a field and Allen–Feldman sums in our DFT code (99 atoms): 356 s on 16 vCPUs (AMD EPYC)."]}